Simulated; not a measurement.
{"material": "amorphous SiO₂/largely crystalline HfO₂ with an oxide layer of 50% Gd and 50% La", "family": "dipole layers between amorphous silica and largely crystalline hafnia", "design": {"dopant": "La", "codopant": "Gd", "share": 50}, "added_cations_1e14_per_cm2": {"Gd": 3.63, "La": 3.63}, "method": "Learned potentials made this structure. NEP89 quenched the two films, and PET-MAD relaxed them, and then, with every mass set to 25 u, melted the middle of the stack at 5000 K, held it at 3200 K for 4.5 ps, cooled it to 1400 K in 9 ps and then to 100 K, and relaxed it. r²SCAN in VASP at 420 eV (PAW, Γ point, dipole correction) then relaxed it for up to 12 steps, towards 0.12 eV/Å. Atoms tagged 0 stayed where the potentials put them, and those tagged 2 moved as one body. A threshold shift is the vacuum step of a blank, which is the same stack with a layer of HfO₂, less this stack's. The learned potential is poor for open 4f shells, so it melted Y in place of Gd, and only the DFT relaxation tells the two apart. There Gd is trivalent, with its 4f electrons held in the core, so their levels are left out of the gap. Our DFT code has no PAW file of Eu, Gd or Yb with 4f in the core, so VASP calculated these cells. The undoped ones are our DFT code's.", "check_against_measurements": "This method missed its check: for six elements, differences between mean shifts were 0.32 V off, where 0.25 was allowed and predicting no change gives 0.44. That supports a large change's direction, and not its size. The other quantities are unchecked. Measured with Gd alone, in other stacks: about −0.35 V from a cap of unknown dose, though +0.11 V without the gate's silicon overlayer (Caraveo-Frescas et al., Applied Physics Letters, 2012).", "limits": "There is no silicon channel, gate metal or fixed charge, and the layer was put at the interface by hand. The potentials have no explicit long-range electrostatics. PET-MAD's energies favour large dipoles more than r²SCAN's do, so it probably exaggerates differences between layers. The slab's free faces can set its gap. The melt's height is fixed by an assumed volume for each oxide, which the added thickness mostly repeats.", "note": "This is one small glass. Its step scatters from glass to glass by 0.6 to 1.2 V, depending on the layer, so only the mean of many is a prediction. A state's shares are of its weight inside VASP's PAW spheres, and another division would give other shares.", "zero_of_the_shifts": "The blank only adds HfO₂ to HfO₂, which should shift nothing, yet its vacuum step lies 0.26 ± 0.05 V from that of the stack with no layer, for an unknown cause. So the zero of these shifts is unsure by about that much, and those from the blank were mostly more negative than the measured ones.", "threshold_shift_of_all_cells_V": {"mean": -0.617, "standard_error": 0.077, "cells": 128, "mean_from_the_stack_with_no_layer": -0.352}, "r2SCAN": {"vacuum_step_hafnia_less_silica_eV": -2.003, "slab_gap_eV": 3.777, "highest_filled_state_shares": {"Si": 0.0, "O": 0.94, "Hf": 0.0, "La": 0.0, "Gd": 0.06}, "lowest_empty_state_shares": {"Si": 0.0, "O": 0.14, "Hf": 0.86, "La": 0.0, "Gd": 0.0}, "threshold_shift_V": 0.524, "largest_force_left_eV_per_angstrom": 0.131, "dopants": {"Gd": {"effective_coordination_number": 5.77, "oxygen_bond_angstrom": 2.3, "share_of_its_oxygens_on_Si": 0.42, "share_of_its_oxygens_on_Hf": 0.58}, "La": {"effective_coordination_number": 4.84, "oxygen_bond_angstrom": 2.397, "share_of_its_oxygens_on_Si": 0.47, "share_of_its_oxygens_on_Hf": 0.59}}, "Si_O_Si_bridges": 40, "oxygens_on_one_Si": 16, "O_O_bonds": 0}, "structure_from_the_learned_potentials": {"cell_angstrom": [10.5, 10.5, 29.0], "elements": "Si O Si O O O O O O Si O O Si O O O Si O O O Si O O O Si O O O O O Si O Si Si Si Si Si Si O O O O O Si Si O O O Si O O Si O Si Si O O Si O Si O O O O Si O O O O O Si O O Hf O O O O O O O O Hf Hf O Hf O O Hf O O O O O O O O O Hf Hf Hf Hf Hf Hf Hf O Hf O O O O O Hf Hf Hf Hf O O O Hf O O O Hf O O O Hf O O O O O Hf Hf O O O O Hf O Hf O O O O La O La O O O O O La O Gd O O Gd La Gd O Gd", "tags": "00101001100001000111111100000101000011100011011011010110011001000110111021122122111211212121211222121211122111121121221122221122221212211212122111111111111111111111", "positions_angstrom": [[4.132, 8.754, 5.718], [2.688, 8.373, 5.017], [3.78, 6.725, 16.77], [7.721, 10.191, 6.08], [7.752, 7.587, 12.45], [3.812, 10.216, 6.326], [1.936, 1.716, 5.837], [4.578, 4.206, 10.358], [4.076, 9.29, 11.994], [5.612, 3.394, 6.43], [0.353, 2.418, 7.927], [10.269, 0.332, 6.433], [8.254, 7.881, 8.254], [9.53, 2.762, 10.093], [8.756, 3.938, 7.689], [3.432, 5.638, 8.137], [9.342, 2.672, 8.52], [1.325, 5.059, 11.993], [0.232, 7.47, 11.283], [3.246, 3.31, 13.172], [4.261, 8.689, 10.494], [5.284, 1.738, 9.795], [8.662, 3.244, 12.452], [1.374, 5.898, 9.527], [0.407, 1.832, 6.388], [3.043, 1.366, 8.106], [9.001, 9.326, 8.237], [4.945, 4.82, 6.007], [0.233, 7.231, 5.338], [3.4, 8.297, 16.584], [9.237, 6.753, 5.776], [3.057, 7.764, 9.964], [8.638, 3.799, 6.062], [2.546, 6.866, 8.762], [3.883, 5.871, 6.582], [1.753, 7.31, 5.864], [0.458, 5.937, 10.906], [4.279, 2.224, 13.822], [2.787, 1.508, 10.624], [9.83, 2.774, 5.561], [2.514, 5.866, 5.686], [5.71, 3.415, 8.034], [9.0, 8.406, 14.868], [6.641, 2.955, 15.546], [7.04, 8.724, 5.86], [5.012, 1.122, 12.816], [3.598, 1.437, 15.044], [8.46, 1.379, 8.042], [5.696, 3.316, 9.656], [0.748, 6.944, 14.184], [4.424, 7.41, 6.606], [8.642, 3.822, 10.953], [5.634, 8.903, 5.056], [7.016, 8.149, 11.121], [9.354, 2.468, 13.695], [9.16, 6.843, 7.399], [8.917, 5.226, 5.349], [3.833, 1.006, 9.526], [7.96, 7.72, 9.837], [3.354, 1.25, 6.538], [6.888, 8.104, 7.382], [9.462, 5.218, 10.788], [7.098, 3.296, 5.765], [4.581, 2.198, 6.026], [8.854, 0.055, 7.192], [0.882, 5.282, 16.434], [6.655, 9.738, 11.567], [1.863, 7.658, 7.483], [4.271, 9.932, 9.463], [5.542, 7.684, 10.585], [5.404, 10.047, 12.638], [8.114, 7.74, 5.114], [9.029, 1.595, 23.929], [6.582, 1.644, 18.651], [7.878, 5.068, 20.244], [6.22, 1.593, 23.979], [9.03, 5.097, 23.927], [8.21, 8.596, 20.236], [1.29, 3.344, 22.168], [3.786, 8.594, 23.93], [5.289, 8.404, 19.827], [10.433, 5.126, 20.19], [1.683, 8.647, 18.139], [10.324, 10.342, 23.556], [7.975, 3.327, 18.302], [3.976, 3.319, 19.834], [3.78, 1.6, 23.925], [6.758, 4.376, 16.308], [7.658, 1.595, 22.456], [5.376, 3.262, 18.326], [3.821, 6.843, 21.97], [2.615, 3.481, 18.362], [9.036, 8.596, 23.93], [6.74, 8.776, 16.524], [2.651, 5.157, 20.328], [3.777, 5.098, 23.931], [6.219, 5.093, 23.981], [3.815, 3.351, 21.97], [6.562, 4.964, 18.341], [5.074, 6.844, 23.556], [10.376, 7.079, 15.925], [2.409, 5.095, 22.454], [9.278, 3.384, 19.885], [9.15, 6.703, 19.837], [4.054, 6.803, 19.893], [6.54, 3.344, 22.167], [10.327, 6.844, 23.552], [3.545, 5.821, 15.496], [0.364, 9.708, 19.177], [7.864, 1.649, 20.321], [5.173, 1.575, 20.132], [9.066, 3.343, 21.973], [1.322, 5.104, 18.639], [3.992, 10.381, 19.834], [7.657, 5.095, 22.456], [6.816, 8.689, 18.492], [9.069, 10.343, 21.972], [0.971, 5.095, 23.978], [7.717, 6.793, 18.385], [9.287, 0.006, 19.938], [0.97, 1.593, 23.983], [6.226, 8.596, 23.982], [6.544, 10.343, 22.164], [5.07, 3.345, 23.554], [8.166, 2.636, 14.91], [5.473, 10.388, 18.334], [6.545, 6.846, 22.17], [5.077, 10.343, 23.554], [1.294, 10.345, 22.168], [3.82, 10.341, 21.973], [0.031, 3.411, 14.327], [9.07, 6.846, 21.97], [6.514, 1.596, 16.471], [2.413, 8.596, 22.456], [2.406, 1.595, 22.457], [2.7, 1.55, 20.291], [5.202, 5.155, 19.917], [1.296, 6.846, 22.162], [8.782, 5.927, 15.796], [10.32, 3.343, 23.556], [0.524, 8.924, 16.564], [7.662, 8.595, 22.457], [0.977, 8.593, 23.979], [2.717, 8.539, 20.187], [5.191, 6.503, 17.6], [5.566, 3.088, 14.375], [7.038, 7.206, 14.824], [0.038, 3.609, 18.278], [10.053, 8.693, 12.872], [5.741, 9.366, 14.066], [0.166, 6.99, 18.434], [2.808, 10.402, 18.141], [9.586, 0.872, 13.63], [2.771, 6.611, 18.165], [8.897, 0.076, 15.951], [10.387, 1.689, 19.987], [9.549, 3.839, 16.355], [8.039, 10.423, 18.331], [7.157, 3.749, 10.302], [2.722, 3.575, 11.038], [4.646, 10.226, 16.05], [1.312, 1.637, 18.31], [10.269, 1.552, 16.739], [1.807, 4.936, 14.264]]}, "structure_after_r2SCAN": {"cell_angstrom": [10.5, 10.5, 29.0], "elements": "Si O Si O O O O O O Si O O Si O O O Si O O O Si O O O Si O O O O O Si O Si Si Si Si Si Si O O O O O Si Si O O O Si O O Si O Si Si O O Si O Si O O O O Si O O O O O Si O O Hf O O O O O O O O Hf Hf O Hf O O Hf O O O O O O O O O Hf Hf Hf Hf Hf Hf Hf O Hf O O O O O Hf Hf Hf Hf O O O Hf O O O Hf O O O Hf O O O O O Hf Hf O O O O Hf O Hf O O O O La O La O O O O O La O Gd O O Gd La Gd O Gd", "tags": "00101001100001000111111100000101000011100011011011010110011001000110111021122122111211212121211222121211122111121121221122221122221212211212122111111111111111111111", "positions_angstrom": [[4.132, 8.754, 5.718], [2.688, 8.373, 5.017], [3.633, 6.83, 16.737], [7.721, 10.191, 6.08], [7.632, 7.578, 12.444], [3.812, 10.216, 6.326], [1.936, 1.716, 5.837], [4.516, 4.208, 10.324], [4.063, 9.318, 11.984], [5.612, 3.394, 6.43], [0.353, 2.418, 7.927], [10.269, 0.332, 6.433], [8.254, 7.881, 8.254], [9.496, 2.791, 10.098], [8.756, 3.938, 7.689], [3.432, 5.638, 8.137], [9.342, 2.672, 8.52], [1.212, 5.125, 11.97], [0.15, 7.546, 11.192], [3.131, 3.348, 13.059], [4.221, 8.708, 10.484], [5.262, 1.743, 9.79], [8.58, 3.367, 12.426], [1.365, 5.902, 9.519], [0.407, 1.832, 6.388], [3.043, 1.366, 8.106], [9.001, 9.326, 8.237], [4.945, 4.82, 6.007], [0.233, 7.231, 5.338], [3.264, 8.407, 16.563], [9.237, 6.753, 5.776], [3.027, 7.772, 9.966], [8.638, 3.799, 6.062], [2.546, 6.866, 8.762], [3.883, 5.871, 6.582], [1.753, 7.31, 5.864], [0.386, 6.004, 10.86], [4.167, 2.271, 13.714], [2.749, 1.498, 10.622], [9.83, 2.774, 5.561], [2.514, 5.866, 5.686], [5.71, 3.415, 8.034], [8.906, 8.584, 14.786], [6.481, 3.066, 15.512], [7.04, 8.724, 5.86], [4.983, 1.206, 12.723], [3.474, 1.429, 14.894], [8.46, 1.379, 8.042], [5.657, 3.325, 9.648], [0.589, 7.041, 14.057], [4.424, 7.41, 6.606], [8.59, 3.885, 10.908], [5.634, 8.903, 5.056], [6.949, 8.154, 11.095], [9.217, 2.585, 13.688], [9.16, 6.843, 7.399], [8.917, 5.226, 5.349], [3.812, 1.016, 9.531], [7.924, 7.748, 9.837], [3.354, 1.25, 6.538], [6.888, 8.104, 7.382], [9.403, 5.273, 10.693], [7.098, 3.296, 5.765], [4.581, 2.198, 6.026], [8.854, 0.055, 7.192], [0.682, 5.504, 16.483], [6.624, 9.754, 11.55], [1.863, 7.658, 7.483], [4.249, 9.942, 9.454], [5.489, 7.688, 10.553], [5.37, 10.126, 12.606], [8.114, 7.74, 5.114], [8.883, 1.739, 23.918], [6.432, 1.798, 18.647], [7.709, 5.204, 20.271], [6.074, 1.736, 23.968], [8.884, 5.241, 23.916], [8.088, 8.757, 20.23], [1.144, 3.488, 22.156], [3.639, 8.737, 23.919], [5.138, 8.496, 19.776], [10.254, 5.254, 20.195], [1.533, 8.787, 18.14], [10.178, 10.486, 23.545], [7.806, 3.481, 18.313], [3.82, 3.474, 19.818], [3.634, 1.744, 23.914], [6.644, 4.479, 16.282], [7.511, 1.738, 22.445], [5.226, 3.415, 18.332], [3.675, 6.987, 21.959], [2.459, 3.651, 18.381], [8.89, 8.739, 23.919], [6.637, 8.921, 16.546], [2.48, 5.313, 20.343], [3.631, 5.241, 23.92], [6.073, 5.237, 23.969], [3.669, 3.494, 21.959], [6.386, 5.121, 18.305], [4.928, 6.988, 23.545], [10.252, 7.245, 15.774], [2.263, 5.239, 22.443], [9.111, 3.542, 19.883], [8.995, 6.842, 19.86], [3.873, 6.951, 19.911], [6.394, 3.488, 22.156], [10.181, 6.988, 23.54], [3.33, 5.932, 15.47], [0.245, 10.009, 19.053], [7.703, 1.778, 20.32], [5.013, 1.735, 20.109], [8.92, 3.487, 21.962], [1.154, 5.268, 18.65], [3.843, 10.536, 19.82], [7.511, 5.238, 22.445], [6.7, 8.851, 18.502], [8.923, 10.486, 21.961], [0.824, 5.238, 23.966], [7.576, 6.928, 18.409], [9.15, 0.176, 19.923], [0.824, 1.737, 23.972], [6.08, 8.739, 23.97], [6.397, 10.487, 22.153], [4.923, 3.488, 23.543], [7.997, 2.738, 14.866], [5.359, 10.523, 18.372], [6.399, 6.989, 22.158], [4.931, 10.486, 23.543], [1.147, 10.488, 22.157], [3.674, 10.485, 21.962], [-0.121, 3.53, 14.35], [8.924, 6.989, 21.959], [6.346, 1.732, 16.474], [2.266, 8.739, 22.445], [2.26, 1.738, 22.446], [2.559, 1.687, 20.296], [5.022, 5.328, 19.861], [1.15, 6.99, 22.151], [8.631, 6.116, 15.747], [10.174, 3.487, 23.545], [0.406, 8.996, 16.551], [7.516, 8.738, 22.446], [0.83, 8.736, 23.968], [2.557, 8.698, 20.192], [5.096, 6.582, 17.447], [5.397, 3.17, 14.349], [6.906, 7.339, 14.814], [-0.115, 3.767, 18.291], [9.866, 8.834, 12.722], [5.692, 9.508, 14.068], [0.103, 7.218, 18.646], [2.713, 10.526, 18.126], [9.453, 0.994, 13.606], [2.67, 6.72, 18.162], [8.72, 0.214, 15.906], [10.213, 1.862, 20.018], [9.349, 4.001, 16.365], [7.904, 10.587, 18.332], [7.11, 3.786, 10.272], [2.595, 3.62, 10.907], [4.52, 10.339, 16.06], [1.128, 1.756, 18.298], [10.056, 1.701, 16.733], [1.677, 5.003, 14.196]]}, "run_times": ["melt and quench of 2 cells with the learned potential PET-MAD, 64 runs (164 atoms): 2,233 to 5,214 s each on 4 vCPUs (AMD EPYC, Intel Xeon).", "r²SCAN relaxation in VASP, 128 runs (164 atoms): 1,324 to 6,794 s each on 16 vCPUs (AMD EPYC, Intel Xeon).", "HSE06 single point in VASP, 4 runs (164 atoms): 1,535 to 2,508 s each on 16 vCPUs (AMD EPYC)."]}